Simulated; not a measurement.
{"formula": "CsEuAsS3", "space_group": "P2_1/c", "property": "band gap", "method": {"name": "HSE06, without phonons or spin–orbit coupling", "program": "our DFT code", "known_error": "In our tests on three rock-salt chalcogenides of divalent europium, HSE06's gap was 1 to 1.5 eV narrower than the measured one, and we have no test on its other compounds."}, "notes": ["The least direct gap is taken within one spin.", "With divalent europium this gap depends on the code: VASP's is usually about 0.3 eV narrower than our DFT code's.", "HSE06's band edges were sought on its k-mesh, at points where the ground state's bands lie at or near their edges, and where its own levels pointed to a narrower gap. So a place that symmetry doesn't fix is usually taken from those bands, and is only rough.", "HSE06 with spin–orbit coupling isn't set up here for magnets.", "Coordinates of k are in the reciprocal axes of the conventional cell.", "The remaining notes are on the crystal's structure and ground state.", "r²SCAN can make the volume of a compound of divalent Eu 5% too small.", "r²SCAN puts europium's filled 4f states too high, so the real gap may be much wider than r²SCAN's.", "r²SCAN+rVV10 can choose the wrong magnetic order, or give one to a crystal that really has none."], "caution": "The crystal's structure or ground state is in some doubt; see the notes after the results.", "values": {"band_gap_eV": 2.08, "gap_type": "indirect, but nearly direct", "valence_top_at": "Γ", "conduction_bottom_at": "near k = (0.5, 0.25, 0)", "least_direct_gap_eV": 2.1, "least_direct_gap_at": "near k = (0.39, 0.23, 0.14)", "band_gap_with_spin_orbit_eV": null}, "measured": ["Measured: band gap 2.0 eV."], "structure": {"cell": {"a": 9.391, "b": 8.35, "c": 8.78, "beta": 104.39}, "sites": [["Cs", "4e", 0.0907, 0.0735, 0.2234], ["Eu", "4e", 0.4388, 0.7199, 0.464], ["As", "4e", 0.2868, 0.0481, 0.6508], ["S", "4e", 0.1819, 0.6893, 0.0771], ["S", "4e", 0.2657, 0.0805, 0.898], ["S", "4e", 0.4697, 0.0219, 0.2845]], "relaxed_in": "r²SCAN+rVV10", "starting_structure": "a measured one from the Crystallography Open Database"}, "ground_state": {"method": "r²SCAN+rVV10", "program": "our DFT code", "energy_above_hull_meV_per_atom": 12, "band_gap_eV": 0.45, "magnetic_order": "ferromagnetic", "kind_of_order_is_decided_in_this_method": false}, "notes_on_the_results": {"notes": ["Both edges belong to the majority spin.", "The remaining notes are on the crystal's structure and ground state.", "The magnetic order is undecided, since the lowest states are too close to rank with confidence."]}, "run_times": {"this_property": ["Our DFT code, HSE06 single point with band energies (24 atoms, 12 k-points, bands at 8 k-points, spin-polarised): 96 s on 32 vCPUs (AMD EPYC)."]}}